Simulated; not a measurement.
{"formula": "MgZnSe2", "space_group": "Pmn2_1", "property": "point defect", "of": {"defect": "Li on Zn's site"}, "method": {"name": "HSE06 supercell at one k-point, with the atoms held where r²SCAN+rVV10 left them after a search in PBEsol, and corrected for its size", "program": "VASP 6.6.1, with our DFT code for the band gap and the permittivities, and pydefect 0.10.1 for the correction", "known_error": "Only two deep acceptors' levels were checked, which were 0.06 and 0.13 eV deeper than measured; it binds localised holes less deeply than our study in r²SCAN, by up to 2 eV in the widest gaps."}, "notes": ["Charges from +1 to −1 were calculated, in a supercell of 48 atoms whose images lie 10.0 Å apart. There, at one mean-value k-point, away from Γ, VASP relaxed ten defect structures with PBEsol, and then, with r²SCAN+rVV10, the best at each charge that the defect held. A relaxation stops, often at its first step in the second functional, once it is predicted to gain under 4 meV more in the first or 8 meV in the second, and that gain is counted. One that runs out of steps may have up to 50 meV left. The size correction (after Kumagai and Oba) uses a static permittivity of 7.8 to 8.0 by axis.", "Only the nearest neighbours are listed, so longer bonds may be left out.", "The remaining notes are on the crystal's structure and ground state.", "The gap in r²SCAN+rVV10 is typically 20 to 30% too narrow, by our tests."], "caution": "Some of these results are doubtful; see the notes after them.", "values": {"host_band_gap_eV": 2.98, "stable_charges": [0, -1], "further_charges_may_be_stable": true, "transition_levels": [{"charges": "0/-1", "above_valence_band_eV": null, "below_conduction_band_eV": null}]}, "structure": {"cell": {"a": 4.08, "b": 8.203, "c": 5.783}, "sites": [["Mg", "2a", 0, 0.1315, 0], ["Zn", "2a", 0, 0.6188, 0.004], ["Se", "2a", 0, 0.3832, 0.264], ["Se", "2a", 0, 0.8679, 0.2374]], "relaxed_in": "r²SCAN+rVV10", "starting_structure": "a calculated one from the Alexandria database"}, "ground_state": {"method": "r²SCAN+rVV10", "program": "our DFT code", "energy_above_hull_meV_per_atom": 25, "magnetic_order": "none"}, "notes_on_the_results": {"notes": ["VASP then ran HSE06 on two of the defect's structures and on the perfect cell, with the atoms held. Those are the states that were stable in r²SCAN or might become so, and the hybrid hasn't tested any other charge. The valence-band top is the perfect cell's highest level, moved by r²SCAN's step from its k-point to the true top, and the gap of 3.0 eV is HSE06's by our DFT code.", "As the Fermi level rises through the gap, the defect's charge goes from 0 to −1. (0/−1) isn't settled: at a charge of 0, the study in r²SCAN, with self-interaction taken out, traps its hole, and the hybrid binds it less than that study does, and by under 0.6 eV if at all, on a structure from that study. It isn't known whether the defect can turn positive.", "Counting from the valence-band top, the study from r²SCAN+rVV10's energies, in the same gap, has (0/−1) at 0.59 eV. That study's energy at a charge of 0 isn't plain r²SCAN's, whose self-interaction tends to spread a carrier. The trapped hole's energy is taken from its orbital, as calculated in the same structure without that carrier.", "At a charge of −1, it has 4 Se at 2.47 to 2.51 Å, where Zn had 4 Se at 2.46 Å.", "With self-interaction taken out, the study in r²SCAN traps a hole 0.59 eV from the valence-band top, at a charge of 0. Methods can differ by half an eV or more on such a carrier, even on one structure.", "These further numbers aren't settled. A state at a charge of 0 isn't counted, since a carrier is bound less than in r²SCAN with its self-interaction taken out. If it is counted, then by HSE06's own states, at 0 and −1, (0/−1) lies 0.21 eV above the valence-band top. The energy of so spread a hole depends on the cell. At its one k-point, the perfect crystal's highest filled level lies 0.27 eV below the valence-band top, and the hole gains up to 0.11 eV by exchange with itself.", "No starting structure put a second hole into the first one's distortion, so a state with two may lie lower than any here, which would deepen its level or add one.", "HSE06 often makes so wide a gap too narrow, by a few tenths of an eV or, in the widest, by over 2 eV, so levels may lie further from one edge or both than is given, and one just inside the true gap may be missed.", "Another form of this crystal is 1 meV per atom lower, so this one may be unstable to a distortion that this supercell can't hold."]}, "run_times": {"this_property": ["Our DFT code, r²SCAN single point, 2 runs (8 atoms): 10 s (48 k-points) and 13 s (210 k-points) on 4 vCPUs.", "Our DFT code, r²SCAN single point with band energies, 3 runs (8 atoms): from 6 s (48 k-points, bands at 4 k-points) to 13 s (48 k-points, bands at 87 k-points) on 4 vCPUs (AMD EPYC), summing to 26 s.", "Our DFT code, HSE06 single point (8 atoms, 64 k-points): 44 s on 16 vCPUs (Intel Xeon).", "Our DFT code, r²SCAN DFPT Γ-point phonons, permittivity and Born charges with their ground state (8 atoms, 80 k-points, 350-point k-mesh for the density and further k-points of its own for the field's response): 2.2 min on 4 vCPUs (AMD EPYC 9R45).", "pydefect, finite-size charge corrections, 14 runs: 2 to 4 s each on 4 vCPUs (AMD EPYC), summing to 36 s.", "Its runs, timed or not, include those on the perfect crystal, and the semilocal search for the defect's structures."]}}